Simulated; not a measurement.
{"formula": "GdIr2B2", "space_group": "Fddd", "property": "electric field gradients and quadrupole couplings", "method": {"name": "r²SCAN", "program": "dft", "known_error": "These runs use the DFT code's usual PAW data, as the ground state did."}, "notes": ["The gradients are for atoms at rest. Vzz is the tensor's principal value of largest size. A coupling is the size of eQVzz/h, for the isotope's tabulated quadrupole moment Q (Stone, IAEA, INDC(NDS)-0833, 2021).", "Spin–orbit coupling is left out, which can move the gradients at and beside Gd and Ir. In our tests it moved some heavy elements' by next to nothing, and Bi's in Bi₂Se₃ by over half.", "The gradient at Gd is less sure than the known error says: in our tests on three metals, Gd's was 0.4 to 1.6 times the measured one.", "The gradients are those of the magnetic state, whose order, uneven filling of the orbitals or slight distortion can give a site a gradient or an asymmetry that the structure's symmetry forbids. Where it makes a site's atoms differ, the largest is given. An NQR line leaves out the hyperfine field of that order, which would split it.", "The remaining notes are on the crystal's structure and ground state.", "r²SCAN can choose the wrong magnetic order in a metal."], "caution": "Some of these results are doubtful; see the notes after them.", "structure": {"origin_choice": 2, "cell": {"a": 5.892, "b": 9.313, "c": 10.707}, "sites": [["Gd", "8a", 0.125, 0.125, 0.125], ["Ir", "16g", 0.125, 0.125, 0.4964], ["B", "16f", 0.125, 0.4449, 0.125]], "relaxed_in": "r²SCAN", "starting_structure": "a measured one from the Crystallography Open Database"}, "values": {"sites": {"Gd": {"Vzz_1e21_V_per_m2": 17.5, "asymmetry": 0.08, "isotope": "155Gd", "quadrupole_coupling_size_MHz": 538, "highest_NQR_line_MHz": 269}, "Ir": {"Vzz_1e21_V_per_m2": 23.4, "asymmetry": 0.15, "Vzz_axis": "at 66° to its shortest bond (to B)", "isotope": "191Ir", "quadrupole_coupling_size_MHz": 462, "highest_NQR_line_MHz": 232}, "B": {"Vzz_1e21_V_per_m2": 1.27, "asymmetry": 0.93, "isotope": "11B", "quadrupole_coupling_size_MHz": 1.25, "highest_NQR_line_MHz": 0.708}}}, "ground_state": {"method": "r²SCAN", "program": "dft", "energy_above_hull_meV_per_atom": 0, "magnetic_order": "ferromagnetic"}, "notes_on_the_results": {"notes": ["Among the atoms of Ir, Vzz lies along 2 different directions.", "By Löwdin's projections in the DFT code, Ir's d orbitals hold 7.84 electrons, and dxy + dx²−y² − (dxz + dyz)/2 − dz² is −0.29, with z along the axis of Vzz. These counts move charge from anions to cations, so they compare only between sites with like neighbours, and to about 0.03 electron. A positive imbalance makes Vzz more positive, but uneven p orbitals, which aren't counted, often outweigh it.", "The gradient at Ir is less sure than the known error says.", "At Gd and B, a coarser mesh of k-points may change the gradient by up to a quarter, or by 0.04 × 10²¹ V/m² where it is small.", "Where the asymmetry is near 1, Vzz's sign and axis say little."]}, "run_times": {"this_property": ["r²SCAN single point with electric field gradients (10 atoms, 2,880 k-points, spin-polarised): 73 s on 16 vCPUs (Intel Xeon).", "r²SCAN single point with electric field gradients on a coarser k-mesh as a check (10 atoms, 1,372 k-points, spin-polarised): 36 s on 16 vCPUs (Intel Xeon).", "r²SCAN single point (10 atoms, 672 k-points, spin-polarised): 64 s on 16 vCPUs (AMD EPYC).", "Together these used 46 vCPU-minutes."]}}